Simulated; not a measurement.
{"material": "PbTiO₃/K₀.₅Ag₀.₅Ta₀.₅Sb₀.₅O₃ on GdScO₃(001)", "family": "junctions of perovskite oxides", "design": {"substrate": "GdScO3", "face": "001", "first": "PbTiO3", "second": "K0.5Ag0.5Ta0.5Sb0.5O3"}, "junction": "PbTiO₃/K₀.₅Ag₀.₅Ta₀.₅Sb₀.₅O₃ on GdScO₃(001)", "structure": "perovskite", "substrate": "GdScO₃", "face": "(001)", "method": {"program": "dft", "version": "0.2.0 for most permittivities and relaxations of superlattices", "settings": "PAW at 520 eV. Each layer is relaxed in r²SCAN as a strained bulk crystal. Its band edges are those of a dielectric-dependent hybrid, which is PBE0 with its share of exact exchange set once to the inverse of the layer's electronic permittivity in r²SCAN. r²SCAN adds the shifts from a finer k-mesh and from spin–orbit coupling. The potentials at the atoms of an r²SCAN superlattice line up the two layers, whose middles are held while the interfaces relax, and the barriers are the mean of its two interfaces'."}, "check_against_measurements": {"summary": "The barrier for holes was compared with five measured junctions (Schafranek et al., 2011; Treske et al., 2015; Baniecki et al., 2017; Kim et al., 2019; Hoffmann et al., 2026), which are too few for a verdict. Two of the five are photoemission values that their authors think 0.3 and 0.4 eV too small, and two more junctions were left out since laboratories disagree. Its mean error was 0.58 eV in a value, more than the measured values' mean size of 0.34 eV, and 0.43 eV in a change between two junctions, which beats predicting no change (0.73 eV) only through one of the five. Two barriers calculated as 1.1 eV were measured as 0.16 and 0.30 eV, and one calculated as −0.54 eV as 0.15 eV. HSE06, which hadn't been chosen beforehand, did better on the same five, with 0.37 eV in a value and 0.16 eV in a change. The barrier for electrons did worse than predicting no change, with a mean error of 1.2 eV on six junctions, whose values were derived from valence offsets and gaps, or from tunnelling fits that their authors call underestimates (Kim et al., 2017 and 2019; Cho et al., 2021). Alloys and the gaps are unchecked.", "properties": {"barrier for holes": {"bar": "missed, with too few cases, an error in a change of 0.43 eV, against a bar of 0.35 and 0.73 for predicting no change, and an error in a value of 0.58 eV, against a bar of 0.17", "least_change_taken_as_resolved": "0.75 eV"}}, "failed": {"barrier for electrons": "an error in a change of 0.83 eV, against a bar of 0.13 and 0.27 for predicting no change"}}, "warnings": "An alloy is one small ordered cell, the interfaces are undoped, and the atoms don't vibrate. Whether a layer could be grown, or would relax its strain, separate or take another structure, is untested. Each bulk layer keeps a centre of inversion, so a ferroelectric is calculated unpolarised. The superlattice's free planes can polarise. In five junctions with a titanate, barring their moves in the plane changed the r²SCAN line-up by up to 0.05 eV. Relaxed in the DFT code's r²SCAN, eleven alloys' lattice constants lay from 0.1% below to 0.8% above the interpolated ones, so an alloy's strains can be out by that much. Two B cations in equal amounts are in rock-salt order, whose gap may be far from a random alloy's. The layers share an AO plane at one interface and a BO₂ plane at the other, and the barriers are the mean of the two. Those planes leave no charge even where the cations' valences differ, so any electron gas is left out.", "definitions": "The barrier for electrons is the second layer's conduction edge less the first's, and that for holes is the first's valence edge less the second's. Of the four methods, the last is the result, and the only one that the check against measurements speaks of. The substrate only sets the lattice in the plane. Strain is positive under tension, against a lattice that in an alloy is interpolated linearly between calculated ones.", "barriers_from_the_first_layer_into_the_second_eV": {"r²SCAN": {"electrons": 0.943, "holes": 0.477}, "HSE06": {"electrons": 0.829, "holes": 0.877}, "dielectric-dependent hybrid": {"electrons": 1.134, "holes": 1.221}, "that hybrid with spin–orbit coupling": {"electrons": 1.159, "holes": 1.195}}, "calculated_alignment": "straddling (type I)", "layers": [{"material": "PbTiO₃", "is_an_ordered_model_of_an_alloy": false, "strains_along_the_cell_vectors_in_the_plane_percent": [0.66, 0.66], "principal_strains_in_the_plane_percent": [0.66, 0.66], "strain_along_the_growth_percent": -0.6, "mean_bonds_A": {"Ti–O": 1.975}, "mean_B_O_B_angles_degrees": {"in the plane": 174.3, "across the plane": 172.2}, "electronic_permittivity_r2scan": 7.6, "share_of_exact_exchange": 0.132, "orbitals_of_the_edges_r2scan": {"valence": {"O 2p": 0.737, "Pb 6s": 0.261}, "conduction": {"Ti 3d": 0.998}}, "gap_eV": {"r²SCAN": 1.818, "HSE06": 2.633, "dielectric-dependent hybrid": 2.454, "that hybrid with spin–orbit coupling": 2.424}, "structure_before_relaxing_A": {"symbols": ["O", "O", "O", "O", "O", "O", "O", "O", "O", "O", "O", "O", "Ti", "Ti", "Ti", "Ti", "Pb", "Pb", "Pb", "Pb"], "cell": [[5.601, 0.0, 0.0], [0.0, 5.601, 0.0], [0.0, 0.0, 7.837769]], "positions": [[1.260225, 1.540275, -0.195936], [4.060725, 1.260225, 0.195936], [1.540275, 4.340775, -0.195936], [4.340775, 4.060725, 0.195936], [0.280061, 0.0, 1.959442], [2.520439, 2.8005, 1.959442], [1.260225, 1.540275, 4.114821], [4.060725, 1.260225, 3.722948], [1.540275, 4.340775, 4.114821], [4.340775, 4.060725, 3.722948], [-0.280061, 0.0, 5.878327], [3.080561, 2.8005, 5.878327], [0.0, 0.0, 0.0], [2.8005, 2.8005, 0.0], [0.0, 0.0, 3.918885], [2.8005, 2.8005, 3.918885], [2.8005, 0.0, 1.959442], [0.0, 2.8005, 1.959442], [2.8005, 0.0, 5.878327], [0.0, 2.8005, 5.878327]]}, "structure_after_relaxing_A": {"symbols": ["O", "O", "O", "O", "O", "O", "O", "O", "O", "O", "O", "O", "Ti", "Ti", "Ti", "Ti", "Pb", "Pb", "Pb", "Pb"], "cell": [[5.601, 0.0, 0.0], [0.0, 5.601, 0.0], [0.0, 0.0, 7.821415]], "positions": [[1.39847, 1.402022, 7.722774], [4.19897, 1.398478, 0.09864], [1.40203, 4.202522, 7.722774], [4.20253, 4.198978, 0.09864], [0.133242, 0.000182, 1.955354], [2.667258, 2.800682, 1.955354], [1.39847, 1.402022, 4.009348], [4.19897, 1.398478, 3.812067], [1.40203, 4.202522, 4.009348], [4.20253, 4.198978, 3.812067], [5.467758, -0.000182, 5.866061], [2.933742, 2.800318, 5.866061], [0.0, 0.0, 0.0], [2.8005, 2.8005, 0.0], [0.0, 0.0, 3.910707], [2.8005, 2.8005, 3.910707], [2.810487, -0.000389, 1.955354], [-0.009987, 2.800111, 1.955354], [2.790513, 0.000389, 5.866061], [0.009987, 2.800889, 5.866061]]}}, {"material": "K₀.₅Ag₀.₅Ta₀.₅Sb₀.₅O₃", "is_an_ordered_model_of_an_alloy": true, "strains_along_the_cell_vectors_in_the_plane_percent": [0.36, 0.36], "principal_strains_in_the_plane_percent": [0.36, 0.36], "strain_along_the_growth_percent": 0.16, "mean_bonds_A": {"Ta–O": 1.981, "Sb–O": 1.977}, "mean_B_O_B_angles_degrees": {"in the plane": 179.7, "across the plane": 179.6}, "electronic_permittivity_r2scan": 4.53, "share_of_exact_exchange": 0.221, "orbitals_of_the_edges_r2scan": {"valence": {"O 2p": 0.78, "Ag 4d": 0.218}, "conduction": {"O 2s": 0.209, "O 2p": 0.135, "Ta 6s": 0.009, "Ta 5d": 0.27, "Sb 5s": 0.375}}, "gap_eV": {"r²SCAN": 3.238, "HSE06": 4.339, "dielectric-dependent hybrid": 4.81, "that hybrid with spin–orbit coupling": 4.778}, "structure_before_relaxing_A": {"symbols": ["O", "O", "O", "O", "O", "O", "O", "O", "O", "O", "O", "O", "Ta", "Sb", "Sb", "Ta", "K", "Ag", "K", "Ag"], "cell": [[5.601, 0.0, 0.0], [0.0, 5.601, 0.0], [0.0, 0.0, 7.876077]], "positions": [[1.260225, 1.540275, -0.196895], [4.060725, 1.260225, 0.196895], [1.540275, 4.340775, -0.196895], [4.340775, 4.060725, 0.196895], [0.28006, 0.0, 1.969019], [2.52044, 2.8005, 1.969019], [1.260225, 1.540275, 4.134934], [4.060725, 1.260225, 3.741144], [1.540275, 4.340775, 4.134934], [4.340775, 4.060725, 3.741144], [-0.28006, 0.0, 5.907058], [3.08056, 2.8005, 5.907058], [0.0, 0.0, 0.0], [2.8005, 2.8005, 0.0], [0.0, 0.0, 3.938039], [2.8005, 2.8005, 3.938039], [2.8005, 0.0, 1.969019], [0.0, 2.8005, 1.969019], [2.8005, 0.0, 5.907058], [0.0, 2.8005, 5.907058]]}, "structure_after_relaxing_A": {"symbols": ["O", "O", "O", "O", "O", "O", "O", "O", "O", "O", "O", "O", "Ta", "Sb", "Sb", "Ta", "K", "Ag", "K", "Ag"], "cell": [[5.601, 0.0, 0.0], [0.0, 5.601, 0.0], [-0.000279, 9.7e-05, 7.906013]], "positions": [[1.40189, 1.401359, 7.900803], [4.201297, 1.403782, -0.003512], [1.399424, 4.197316, 7.909525], [4.198831, 4.199738, 0.005211], [0.000604, 0.007385, 1.97878], [2.799255, 2.795508, 1.974226], [1.398999, 1.398471, 3.958154], [4.204177, 1.40087, 3.956466], [1.396543, 4.200228, 3.949547], [4.201722, 4.202627, 3.947859], [5.600117, -0.007288, 5.927233], [2.801466, 2.805589, 5.931787], [0.0, 0.0, 0.0], [2.8005, 2.8005, 0.0], [-0.00014, 4.9e-05, 3.953007], [2.80036, 2.800549, 3.953007], [2.800094, -0.00014, 1.97674], [0.000196, 2.800444, 1.976672], [2.800627, 0.000238, 5.929273], [-0.000475, 2.800654, 5.929342]]}}], "superlattice": {"thicknesses_A": {"K₀.₅Ag₀.₅Ta₀.₅Sb₀.₅O₃": 21.7, "PbTiO₃": 25.4}, "atoms_held": [1, 3, 6, 8, 11, 14, 17, 20, 23, 26, 29, 31, 34, 36, 39, 42, 45, 48, 51, 53, 56, 59, 63, 66, 70, 73, 76, 79, 82, 85, 89, 92, 95, 98, 102, 105, 108, 111, 115, 118], "structure_before_relaxing_A": {"symbols": ["O", "O", "O", "O", "O", "O", "O", "O", "O", "O", "O", "O", "O", "O", "O", "O", "O", "O", "O", "O", "O", "O", "O", "O", "O", "O", "O", "O", "O", "O", "O", "O", "O", "Ta", "Ta", "Ta", "Sb", "Sb", "Sb", "Sb", "Sb", "Ta", "Ta", "Ta", "K", "K", "K", "Ag", "Ag", "Ag", "K", "K", "Ag", "Ag", "Ag", "O", "O", "O", "O", "O", "O", "O", "O", "O", "O", "O", "O", "O", "O", "O", "O", "O", "O", "O", "O", "O", "O", "O", "O", "O", "O", "O", "O", "O", "O", "O", "O", "O", "O", "O", "O", "O", "O", "O", "Ti", "Ti", "Ti", "Ti", "Ti", "Ti", "Ti", "Ti", "Ti", "Ti", "Ti", "Ti", "Ti", "Pb", "Pb", "Pb", "Pb", "Pb", "Pb", "Pb", "Pb", "Pb", "Pb", "Pb", "Pb", "Pb"], "cell": [[5.601, 0.0, 0.0], [0.0, 5.601, 0.0], [-0.000767, 0.000267, 47.161134]], "positions": [[1.401402, 1.401528, 47.155924], [1.40189, 1.401359, 7.900803], [1.401611, 1.401456, 15.806816], [4.201018, 1.403879, 7.902501], [4.200739, 1.403976, 15.808514], [1.399703, 4.197219, 0.003512], [1.399424, 4.197316, 7.909525], [1.399145, 4.197413, 15.815538], [4.198552, 4.199835, 7.911224], [4.198273, 4.199932, 15.817237], [0.000604, 0.007385, 1.97878], [0.000325, 0.007482, 9.884793], [4.6e-05, 0.007579, 17.790806], [2.799255, 2.795508, 1.974226], [2.798976, 2.795605, 9.880239], [2.798697, 2.795702, 17.786252], [1.398999, 1.398471, 3.958154], [1.39872, 1.398568, 11.864167], [1.398441, 1.398665, 19.77018], [4.204177, 1.40087, 3.956466], [4.203898, 1.400967, 11.862479], [4.203619, 1.401064, 19.768492], [1.396543, 4.200228, 3.949547], [1.396264, 4.200325, 11.85556], [1.395985, 4.200422, 19.761573], [4.201722, 4.202627, 3.947859], [4.201443, 4.202724, 11.853872], [4.201164, 4.202821, 19.759885], [5.600117, 5.593712, 5.927233], [5.599838, 5.593809, 13.833246], [2.801466, 2.805589, 5.931787], [2.801187, 2.805686, 13.8378], [2.800908, 2.805783, 21.743813], [0.0, -0.0, -0.0], [5.600721, 9.7e-05, 7.906013], [5.600442, 0.000194, 15.812026], [2.800221, 2.800597, 7.906013], [2.799942, 2.800694, 15.812026], [5.60086, 4.9e-05, 3.953007], [5.600581, 0.000146, 11.85902], [5.600302, 0.000243, 19.765033], [2.80036, 2.800549, 3.953007], [2.800081, 2.800646, 11.85902], [2.799802, 2.800743, 19.765033], [2.800094, 5.60086, 1.97674], [2.799815, 5.600957, 9.882753], [2.799536, 5.601054, 17.788766], [0.000196, 2.800444, 1.976672], [-8.3e-05, 2.800541, 9.882685], [5.600638, 2.800638, 17.788698], [2.800627, 0.000238, 5.929273], [2.800348, 0.000335, 13.835286], [5.600525, 2.800654, 5.929342], [5.600246, 2.800751, 13.835355], [5.599967, 2.800848, 21.741368], [1.397703, 1.402289, 23.598249], [1.397703, 1.402289, 31.419664], [1.397703, 1.402289, 39.241079], [4.198203, 1.398745, 23.79553], [4.198203, 1.398745, 31.616945], [4.198203, 1.398745, 39.43836], [4.19897, 1.398478, 0.09864], [1.401263, 4.202789, 23.598249], [1.401263, 4.202789, 31.419664], [1.401263, 4.202789, 39.241079], [4.201763, 4.199245, 23.79553], [4.201763, 4.199245, 31.616945], [4.201763, 4.199245, 39.43836], [4.20253, 4.198978, 0.09864], [0.132475, 0.000449, 25.652244], [0.132475, 0.000449, 33.473659], [0.132475, 0.000449, 41.295074], [2.666491, 2.800949, 25.652244], [2.666491, 2.800949, 33.473659], [2.666491, 2.800949, 41.295074], [1.397703, 1.402289, 27.706238], [1.397703, 1.402289, 35.527653], [1.397703, 1.402289, 43.349068], [4.198203, 1.398745, 27.508957], [4.198203, 1.398745, 35.330372], [4.198203, 1.398745, 43.151787], [1.401263, 4.202789, 27.706238], [1.401263, 4.202789, 35.527653], [1.401263, 4.202789, 43.349068], [4.201763, 4.199245, 27.508957], [4.201763, 4.199245, 35.330372], [4.201763, 4.199245, 43.151787], [5.466991, 5.601085, 21.741536], [5.466991, 5.601085, 29.562951], [5.466991, 5.601085, 37.384366], [5.466991, 5.601085, 45.205781], [2.932975, 2.800585, 29.562951], [2.932975, 2.800585, 37.384366], [2.932975, 2.800585, 45.205781], [5.600233, 0.000267, 23.69689], [5.600233, 0.000267, 31.518305], [5.600233, 0.000267, 39.33972], [2.799733, 2.800767, 23.69689], [2.799733, 2.800767, 31.518305], [2.799733, 2.800767, 39.33972], [2.8005, 2.8005, 0.0], [5.600233, 0.000267, 27.607597], [5.600233, 0.000267, 35.429012], [5.600233, 0.000267, 43.250427], [2.799733, 2.800767, 27.607597], [2.799733, 2.800767, 35.429012], [2.799733, 2.800767, 43.250427], [2.80972, 5.600878, 25.652244], [2.80972, 5.600878, 33.473659], [2.80972, 5.600878, 41.295074], [5.590246, 2.800378, 25.652244], [5.590246, 2.800378, 33.473659], [5.590246, 2.800378, 41.295074], [2.789746, 0.000656, 21.741536], [2.789746, 0.000656, 29.562951], [2.789746, 0.000656, 37.384366], [2.789746, 0.000656, 45.205781], [0.00922, 2.801156, 29.562951], [0.00922, 2.801156, 37.384366], [0.00922, 2.801156, 45.205781]]}, "structure_after_relaxing_A": {"symbols": ["O", "O", "O", "O", "O", "O", "O", "O", "O", "O", "O", "O", "O", "O", "O", "O", "O", "O", "O", "O", "O", "O", "O", "O", "O", "O", "O", "O", "O", "O", "O", "O", "O", "Ta", "Ta", "Ta", "Sb", "Sb", "Sb", "Sb", "Sb", "Ta", "Ta", "Ta", "K", "K", "K", "Ag", "Ag", "Ag", "K", "K", "Ag", "Ag", "Ag", "O", "O", "O", "O", "O", "O", "O", "O", "O", "O", "O", "O", "O", "O", "O", "O", "O", "O", "O", "O", "O", "O", "O", "O", "O", "O", "O", "O", "O", "O", "O", "O", "O", "O", "O", "O", "O", "O", "O", "Ti", "Ti", "Ti", "Ti", "Ti", "Ti", "Ti", "Ti", "Ti", "Ti", "Ti", "Ti", "Ti", "Pb", "Pb", "Pb", "Pb", "Pb", "Pb", "Pb", "Pb", "Pb", "Pb", "Pb", "Pb", "Pb"], "cell": [[5.601, 0.0, 0.0], [0.0, 5.601, 0.0], [-0.000767, 0.000267, 47.161134]], "positions": [[1.457439, 1.386451, 47.121905], [1.40189, 1.401359, 7.900803], [1.401018, 1.394132, 15.772693], [4.201018, 1.403879, 7.902501], [4.199833, 1.407377, 15.8049], [1.455381, 4.20905, -0.03117], [1.399424, 4.197316, 7.909525], [1.38613, 4.192154, 15.807352], [4.198552, 4.199835, 7.911224], [4.1908, 4.202975, 15.838265], [0.030408, 0.00521, 2.009645], [0.000325, 0.007482, 9.884793], [0.026144, 0.052907, 17.788937], [2.784637, 2.797338, 1.982362], [2.798976, 2.795605, 9.880239], [2.736379, 2.765287, 17.77194], [1.395891, 1.401572, 3.974228], [1.39872, 1.398568, 11.864167], [1.289336, 1.494025, 19.836158], [4.203597, 1.396871, 3.949045], [4.203898, 1.400967, 11.862479], [4.075542, 1.278455, 19.770642], [1.400012, 4.203145, 3.967583], [1.396264, 4.200325, 11.85556], [1.496746, 4.304132, 19.774954], [4.207114, 4.200393, 3.942003], [4.201443, 4.202724, 11.853872], [4.29355, 4.095258, 19.655794], [5.594591, 5.594251, 5.935369], [5.599838, 5.593809, 13.833246], [2.812323, 2.805108, 5.94053], [2.801187, 2.805686, 13.8378], [2.852719, 2.838809, 21.715175], [-0.073321, 0.000254, 0.065776], [5.600721, 9.7e-05, 7.906013], [5.60062, 0.004696, 15.805499], [2.800221, 2.800597, 7.906013], [2.793501, 2.799161, 15.80729], [5.60296, -0.000301, 3.976443], [5.600581, 0.000146, 11.85902], [5.601095, -0.003966, 19.756299], [2.797124, 2.80051, 3.952959], [2.800081, 2.800646, 11.85902], [2.796162, 2.805084, 19.758809], [2.788816, 5.601645, 1.97379], [2.799815, 5.600957, 9.882753], [2.79778, 5.596846, 17.76557], [-0.048991, 2.801608, 1.961509], [-8.3e-05, 2.800541, 9.882685], [5.60072, 2.796425, 17.7733], [2.802109, 7.7e-05, 5.934768], [2.800348, 0.000335, 13.835286], [5.598862, 2.800254, 5.937914], [5.600246, 2.800751, 13.835355], [5.667085, 2.816045, 21.854836], [1.321052, 1.415124, 23.622653], [1.397703, 1.402289, 31.419664], [1.470126, 1.388313, 39.269347], [4.092083, 1.35645, 23.703654], [4.198203, 1.398745, 31.616945], [4.270876, 1.409459, 39.391523], [4.247421, 1.419617, -0.001589], [1.360963, 4.214452, 23.695585], [1.401263, 4.202789, 31.419664], [1.469816, 4.21237, 39.267632], [4.12512, 4.213678, 23.754238], [4.201763, 4.199245, 31.616945], [4.271741, 4.189963, 39.393604], [4.247717, 4.178603, 0.000335], [-0.057674, 0.026381, 25.6382], [0.132475, 0.000449, 33.473659], [0.144657, -0.003064, 41.297245], [2.65949, 2.761086, 25.644661], [2.666491, 2.800949, 33.473659], [2.869215, 2.795533, 41.291609], [1.32507, 1.409729, 27.668798], [1.397703, 1.402289, 35.527653], [1.485663, 1.370033, 43.273763], [4.124446, 1.377825, 27.574862], [4.198203, 1.398745, 35.330372], [4.283833, 1.407955, 43.230953], [1.321442, 4.183036, 27.64174], [1.401263, 4.202789, 35.527653], [1.482909, 4.224328, 43.271914], [4.128139, 4.21326, 27.551569], [4.201763, 4.199245, 35.330372], [4.285066, 4.184526, 43.229063], [5.447682, 5.517591, 21.712366], [5.445664, 5.589281, 29.561778], [5.466991, 5.601085, 37.384366], [5.677351, 5.596236, 45.213556], [2.813582, 2.804055, 29.560145], [2.932975, 2.800585, 37.384366], [2.919546, 2.796167, 45.200073], [5.750698, 0.005615, 23.687316], [5.600233, 0.000267, 31.518305], [5.47772, 0.001369, 39.327294], [2.930779, 2.817227, 23.68296], [2.799733, 2.800767, 31.518305], [2.693067, 2.802415, 39.336529], [2.680371, 2.802034, 0.089088], [5.731696, 0.009002, 27.611146], [5.600233, 0.000267, 35.429012], [5.473113, 0.002501, 43.223744], [2.945499, 2.806579, 27.601607], [2.799733, 2.800767, 35.429012], [2.653541, 2.806343, 43.282304], [3.056716, 5.628511, 25.662558], [2.80972, 5.600878, 33.473659], [2.569062, 5.611804, 41.291497], [5.850633, 2.816318, 25.615085], [5.590246, 2.800378, 33.473659], [5.3371, 2.808375, 41.290926], [2.947086, 0.023379, 21.901427], [2.952622, 0.012166, 29.563102], [2.789746, 0.000656, 37.384366], [2.592433, 0.014856, 45.17862], [0.192815, 2.814696, 29.566619], [0.00922, 2.801156, 37.384366], [-0.257391, 2.806447, 45.209447]]}}, "run_times": ["r²SCAN relaxation of a strained layer in the DFT code, 4 runs (20 atoms): 23 to 133 s each on 16 vCPUs (AMD EPYC, Intel Xeon).", "r²SCAN bands and permittivity of a strained layer in the DFT code, 2 runs (20 atoms): 86 to 109 s each on 16 vCPUs (AMD EPYC).", "r²SCAN, HSE06, dielectric-dependent hybrid and spin–orbit levels of a strained layer in the DFT code, 2 runs (20 atoms): 106 to 250 s each on 16 vCPUs (AMD EPYC).", "r²SCAN relaxation of the superlattice (120 atoms): 436 s on 16 vCPUs (AMD EPYC)."]}